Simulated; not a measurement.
{"material": "amorphous In₅₄Sn₃₁Si₁₅ oxide", "family": "amorphous oxide semiconductors", "design": {"base": "In", "second": "Si", "second_percent": 15, "third": "Sn", "third_percent": 31, "fourth": null, "fourth_percent": 0}, "nominal_atomic_percent": {"In": 19.78, "O": 63.37, "Si": 5.49, "Sn": 11.36}, "method": "One cell of this glass, which learned potentials quenched from the melt and DFT then relaxed. One cell's values scatter about the glass's. Springs kept the hot anions from pairing. So fast a quench leaves more disorder than a real glass has, and the composition may really crystallise or unmix. VASP then calculated the cells in r²SCAN+rVV10 at one k-point, without spin. A cell counts as relaxed if no force is over 0.15 eV/Å. A learned potential proposes how the ions follow a strain or a field, and directions in which it slides are pinned. That can leave one cell's modulus a fifth too high. The moduli are Voigt's averages, an upper bound. Neighbours are counted within 1.32 times the cation's usual distance to its three nearest anions, and their means are over the cations. The mean bond length averages each kind of bond's median. The formation energy is from the elements' crystals and molecules, whose runs had their own cutoff and k-meshes, with no correction. The electrons' responses are plain r²SCAN's. The spectrum is of independent electrons on a finer mesh, with the empty bands raised by HSE06's shift. Tauc's line is fitted where α is 30,000 to 200,000 per cm, and no gap is given where it ends well below the cells' lowest transitions. The index is at 633 nm, from ε∞ in a finite field, with that spectrum's dispersion.", "check_against_measurements": {"summary": "Against measurements on dense films and bulk glasses of oxides and oxynitrides, this method's mean error, and its root-mean-square error in a change, were: density 1% low and 5% (45 cases); Young's modulus 18% low and 21% (29 cases); index 1% high and 3% (34 cases); dielectric constant κ 3% low and 37% (76 cases); Tauc gap 13% low and 23% (31 cases, and 1 with no value). Over amorphous materials of all sorts, they were 1% high and 2% for 50 bond lengths, and 1% high and 13% for 53 coordination numbers. No formation energy or thermal conductivity was compared.", "properties": {"density": {"bar": "met", "least_change_taken_as_resolved": "12%"}, "Young's modulus": {"bar": "missed, with an error in a change of 21% (23% among films), against a bar of 11% and 64% for predicting no change", "least_change_taken_as_resolved": "26%"}, "refractive index": {"bar": "missed, with an error in a change of 4.1% among films, against a bar of 3.5% and 19% for predicting no change", "least_change_taken_as_resolved": "7%"}, "dielectric constant κ": {"bar": "missed, with an error in a change of 37% (45% among films), against a bar of 15% and 90% for predicting no change", "least_change_taken_as_resolved": "57%"}, "mean bond length": {"bar": "missed, with an error in a change of 2.7% among films, against a bar of 2% and 22% for predicting no change", "least_change_taken_as_resolved": "4%"}, "mean coordination number": {"bar": "missed, with an error in a change of 13% (15% among films), against a bar of 10% and 69% for predicting no change", "least_change_taken_as_resolved": "17%"}}}, "atoms_in_the_cell": {"In": 20, "O": 64, "Si": 6, "Sn": 11}, "density_g_per_cm3": 6.116, "youngs_modulus_gpa": 106.393, "mean_coordination": 5.486, "mean_bond_length_angstrom": 2.061, "formation_energy_ev_per_atom": -1.984, "bulk_modulus_gpa": 106.564, "shear_modulus_gpa": 39.889, "failures": [], "structure_from_the_learned_potential": {"cubic_cell_side_angstrom": 10.932, "positions_angstrom": {"In": [[7.344, 3.902, 7.886], [9.397, 3.881, 0.077], [0.062, 8.584, 7.695], [3.317, 0.857, 10.277], [6.424, 9.283, 0.769], [5.734, 6.848, 3.509], [2.219, 5.433, 6.953], [4.231, 6.723, 0.566], [0.227, 0.977, 0.689], [7.54, 7.277, 6.923], [0.018, 9.649, 4.024], [7.776, 4.297, 4.342], [2.494, 3.98, 1.693], [1.144, 6.767, 10.553], [10.097, 6.306, 5.116], [4.961, 1.298, 2.546], [5.932, 10.354, 7.769], [7.18, 6.509, 10.173], [10.749, 3.463, 3.44], [9.032, 1.087, 8.931]], "O": [[9.138, 2.908, 7.607], [4.621, 8.484, 1.833], [10.498, 0.197, 2.626], [4.811, 8.19, 4.79], [3.554, 10.782, 3.038], [1.519, 7.687, 1.652], [8.921, 2.509, 3.896], [7.663, 0.172, 1.261], [5.272, 1.659, 7.418], [5.752, 5.197, 0.461], [9.021, 10.423, 4.718], [10.183, 2.663, 1.546], [1.895, 2.782, 3.769], [6.806, 2.809, 1.403], [5.529, 4.563, 8.336], [10.635, 2.143, 9.8], [10.35, 7.709, 3.621], [5.234, 10.63, 5.733], [0.984, 5.049, 2.635], [0.798, 9.792, 5.943], [7.688, 9.37, 6.902], [2.671, 5.47, 0.269], [2.841, 8.224, 10.57], [3.283, 8.771, 6.631], [5.608, 7.784, 10.37], [4.757, 2.327, 9.98], [3.0, 3.397, 6.262], [9.897, 10.602, 10.429], [5.571, 8.005, 7.444], [4.418, 2.222, 4.414], [8.029, 8.609, 10.325], [7.118, 0.247, 9.341], [0.502, 4.225, 7.629], [0.173, 4.879, 10.335], [9.839, 8.596, 1.267], [1.972, 2.488, 0.258], [8.651, 5.791, 0.573], [2.15, 8.85, 3.774], [5.101, 0.278, 0.687], [2.273, 1.759, 8.484], [1.404, 10.063, 8.519], [10.01, 4.242, 5.465], [4.407, 3.25, 1.847], [1.283, 6.278, 5.234], [4.017, 6.137, 6.254], [7.359, 6.363, 5.055], [7.905, 2.817, 9.885], [0.221, 1.993, 6.184], [1.738, 7.2, 8.272], [10.563, 8.09, 9.744], [9.652, 7.471, 6.689], [1.997, 10.729, 0.601], [9.283, 5.338, 3.28], [6.658, 0.993, 3.717], [6.736, 3.467, 5.858], [9.851, 10.725, 7.415], [7.977, 5.867, 8.398], [2.823, 4.455, 8.769], [2.601, 0.82, 5.59], [6.276, 4.824, 2.992], [7.187, 7.793, 2.286], [3.76, 6.102, 2.858], [4.233, 10.291, 9.005], [7.681, 0.909, 6.547]], "Si": [[10.422, 3.322, 6.744], [8.612, 10.559, 6.296], [5.811, 4.086, 1.622], [2.895, 2.389, 4.994], [9.562, 9.021, 10.668], [4.479, 7.637, 6.305]], "Sn": [[6.512, 1.552, 10.743], [9.029, 7.019, 2.165], [6.043, 1.605, 5.564], [3.554, 9.968, 4.884], [4.2, 3.151, 8.133], [2.986, 8.802, 8.695], [2.8, 9.295, 1.705], [1.251, 3.417, 9.452], [1.913, 6.708, 3.38], [8.551, 0.793, 2.979], [1.198, 0.527, 7.079]]}}, "structure_relaxed_by_dft": {"cubic_cell_side_angstrom": 10.919, "positions_angstrom": {"In": [[7.342, 3.896, 7.878], [9.349, 3.872, 0.09], [0.108, 8.551, 7.67], [3.3, 0.862, 10.264], [6.414, 9.266, 0.746], [5.718, 6.848, 3.481], [2.203, 5.421, 6.941], [4.21, 6.702, 0.558], [0.221, 0.977, 0.681], [7.559, 7.281, 6.911], [0.024, 9.632, 4.003], [7.774, 4.295, 4.332], [2.514, 3.976, 1.718], [1.118, 6.752, 10.551], [10.047, 6.309, 5.09], [4.943, 1.274, 2.557], [5.933, 10.359, 7.761], [7.129, 6.478, 10.119], [10.735, 3.45, 3.43], [9.017, 1.089, 8.914]], "O": [[9.128, 2.888, 7.585], [4.621, 8.454, 1.839], [10.49, 0.193, 2.61], [4.83, 8.177, 4.792], [3.548, 10.747, 3.048], [1.507, 7.671, 1.659], [8.923, 2.495, 3.932], [7.642, 0.181, 1.263], [5.28, 1.697, 7.42], [5.739, 5.194, 0.458], [9.015, 10.415, 4.705], [10.118, 2.632, 1.555], [1.893, 2.772, 3.765], [6.853, 2.835, 1.386], [5.54, 4.597, 8.363], [10.606, 2.154, 9.802], [10.336, 7.695, 3.593], [5.215, 10.639, 5.741], [0.971, 5.035, 2.629], [0.825, 9.783, 5.919], [7.699, 9.372, 6.913], [2.652, 5.447, 0.263], [2.824, 8.227, 10.581], [3.302, 8.741, 6.641], [5.567, 7.777, 10.331], [4.752, 2.33, 9.976], [2.993, 3.409, 6.266], [9.881, 10.584, 10.395], [5.588, 7.964, 7.442], [4.408, 2.225, 4.417], [8.004, 8.582, 10.289], [7.106, 0.239, 9.344], [0.488, 4.233, 7.635], [0.143, 4.876, 10.344], [9.83, 8.565, 1.237], [1.963, 2.488, 0.281], [8.599, 5.779, 0.548], [2.156, 8.812, 3.791], [5.087, 0.266, 0.69], [2.237, 1.753, 8.494], [1.433, 10.035, 8.501], [9.983, 4.254, 5.457], [4.428, 3.227, 1.838], [1.254, 6.256, 5.234], [4.01, 6.107, 6.231], [7.413, 6.375, 5.029], [7.873, 2.817, 9.85], [0.245, 2.02, 6.156], [1.762, 7.173, 8.277], [10.546, 8.07, 9.705], [9.657, 7.48, 6.673], [1.995, 10.724, 0.625], [9.271, 5.308, 3.228], [6.655, 1.014, 3.712], [6.732, 3.483, 5.855], [9.868, 10.748, 7.389], [8.0, 5.854, 8.37], [2.817, 4.46, 8.77], [2.604, 0.825, 5.611], [6.267, 4.831, 2.992], [7.178, 7.784, 2.261], [3.738, 6.06, 2.863], [4.236, 10.288, 8.99], [7.662, 0.913, 6.546]], "Si": [[10.408, 3.332, 6.73], [8.613, 10.56, 6.283], [5.823, 4.081, 1.619], [2.886, 2.39, 5.005], [9.541, 9.0, 10.624], [4.493, 7.603, 6.299]], "Sn": [[6.502, 1.552, 10.738], [9.011, 6.995, 2.131], [6.036, 1.626, 5.56], [3.534, 9.948, 4.904], [4.209, 3.184, 8.146], [3.012, 8.776, 8.703], [2.796, 9.271, 1.707], [1.241, 3.428, 9.463], [1.894, 6.687, 3.387], [8.548, 0.812, 2.968], [1.174, 0.533, 7.079]]}}, "run_times": ["melt and quench on the learned potential PET-MAD-S 1.6 (with VASP's single points, to correct its pressure), 6 runs (101 atoms): 2,919 to 11,200 s each on 16 vCPUs (AMD EPYC, Intel Xeon).", "r²SCAN+rVV10 relaxation in VASP, 6 runs (101 atoms): 973 to 5,718 s each on 16 vCPUs (AMD EPYC).", "r²SCAN response to a field in VASP, 4 runs (101 atoms): 2,008 to 3,565 s each on 16 vCPUs (AMD EPYC).", "r²SCAN+rVV10 force constants in VASP, 4 runs (101 atoms): 1,036 to 1,431 s each on 16 vCPUs (AMD EPYC, Intel Xeon).", "r²SCAN+rVV10 elastic constants in VASP, 6 runs (101 atoms): 1,591 to 2,453 s each on 16 vCPUs (AMD EPYC, Intel Xeon).", "HSE06 levels in VASP, 4 runs (101 atoms): 283 to 463 s each on 16 vCPUs (AMD EPYC).", "r²SCAN optical spectrum in VASP, 4 runs (101 atoms): 1,723 to 2,353 s each on 16 vCPUs (AMD EPYC, Intel Xeon)."]}